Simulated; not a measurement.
{"formula": "Cs4TlSbCl12", "space_group": "I4_1/amd", "property": "orbital make-up of the electronic states", "method": {"name": "r²SCAN+rVV10, with Löwdin's projections of the states", "program": "our DFT code", "known_error": "In our tests on 61 crystals, our DFT code and VASP agreed within 0.05 eV on a centre and 1 point on a share nine times in ten, but another choice of orbitals often changes a share by 10 to 60% of itself, and typically moves a centre by 0.1 eV, or by 0.3 for an early metal's d and 0.7 for a metal's p."}, "notes": ["Our DFT code projects the states on free atoms' orbitals, made orthogonal by Löwdin's method, and our own script averages over energy, so counts and shares are approximate.", "A shell's centre is the mean energy of the middle 80% of its filled states, over all its element's atoms, and its marks are the means around their 10% and 90% points. Its count includes its share of the bonds, so a formally empty shell has one too.", "Energies are from the valence-band top, and states are counted down to −17 eV. A shell may have gaps between its marks, so its centre is a mean and needn't be a level. Weight in a distant band can pull a mark far out, and the centre too.", "The shares of the highest filled and the lowest empty state are means over any states that are degenerate with them. Those within 0.3 eV can differ, since a flatter band nearby can outweigh that state.", "The rest of the states lies in shells that aren't named, such as most elements' outer s, or in no orbital, as between the atoms. Most metals' empty p shells aren't projected on, so their neighbours' counts and shares take in part of that weight.", "The empty d shell of Cs isn't projected on, so the other atoms' shares take in part of that weight.", "These states are calculated without spin–orbit coupling, which would split Cs 5p, Sb 5p and Tl 6p.", "The remaining notes are on the crystal's structure and ground state.", "The gap of a halide in r²SCAN+rVV10 is typically 25 to 35% too narrow, by our tests."], "caution": "The crystal's structure or ground state is in some doubt; see the notes after the results.", "structure": {"origin_choice": 2, "cell": {"a": 10.295, "c": 20.681}, "sites": [["Cs", "16f", 0.2282, 0, 0], ["Tl", "4a", 0, 0.75, 0.125], ["Sb", "4b", 0, 0.25, 0.375], ["Cl", "8e", 0, 0.25, 0.2591], ["Cl", "8e", 0, 0.25, 0.7494], ["Cl", "16h", 0, -0.0036, 0.871], ["Cl", "16h", 0, 0.0173, 0.3762]], "relaxed_in": "r²SCAN+rVV10", "starting_structure": "a calculated one from the Materials Project"}, "values": {"filled_shells": {"Cs 5p": {"electrons_per_atom": 6.0, "centre_eV": -6.14, "lower_mark_eV": -6.3, "upper_mark_eV": -5.7}, "Tl 6s": {"electrons_per_atom": 1.0, "centre_eV": -5.35, "lower_mark_eV": -11.9, "upper_mark_eV": -4.8}, "Tl 6p": {"electrons_per_atom": 1.4, "centre_eV": null, "lower_mark_eV": null, "upper_mark_eV": -1.8}, "Sb 5s": {"electrons_per_atom": 1.3, "centre_eV": -11.03, "lower_mark_eV": -16.5, "upper_mark_eV": -8.9}, "Sb 5p": {"electrons_per_atom": 2.2, "centre_eV": null, "lower_mark_eV": null, "upper_mark_eV": -4.9}, "Cl 3p": {"electrons_per_atom": 5.5, "centre_eV": -1.67, "lower_mark_eV": -4.1, "upper_mark_eV": -0.4}}, "shares_within_0.3_eV_of_the_valence_band_top_percent": {"Cl 3p": 97, "the rest": 3}, "shares_within_0.3_eV_of_the_conduction_band_bottom_percent": {"Cl 3p": 62, "Sb 5s": 32, "Tl 6s": 1, "the rest": 5}, "shares_of_the_highest_filled_state_percent": {"Cl 3p": 96, "the rest": 4}, "shares_of_the_lowest_empty_state_percent": {"Cl 3p": 58, "Sb 5s": 30, "Tl 6s": 4, "the rest": 8}}, "ground_state": {"method": "r²SCAN+rVV10", "program": "our DFT code", "energy_above_hull_meV_per_atom": 0, "magnetic_order": "none"}, "notes_on_the_results": {"notes": ["Part of Tl 6p lies far down, among the s bands, which pull its lower mark down to −13.4 eV, and can pull its centre too, which comes out at −6.47 eV, so neither is given as a value.", "Part of Sb 5p lies far down, among the s bands, which pull its lower mark down to −15.2 eV, and can pull its centre too, which comes out at −7.97 eV, so neither is given as a value.", "The highest energy at which Cs 5p holds most of the states is −5.97 eV, and the next band begins 0.80 eV above that.", "The remaining notes are on the crystal's structure and ground state.", "Learned potentials relaxed some other structures of this formula and put them higher, and DFT didn't calculate them, so one may still be lower."]}, "run_times": {"this_property": ["Our DFT code, r²SCAN+rVV10 single point with density of states (36 atoms, 3×3×3 k-mesh, 6×6×6 k-mesh for the density of states): 77 s on 16 vCPUs (AMD EPYC)."]}}